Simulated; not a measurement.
{"formula": "GeI2", "space_group": "P-3m1", "property": "relaxed structure and ground state", "method": {"name": "r²SCAN", "program": "VASP 6.6.1", "in_general": "The crystal is relaxed with density functional theory in VASP, a plane-wave PAW code, using r²SCAN, a meta-GGA functional, with spin. DFT starts from a learned potential's guess (PET-MAD or PET-OMat) where that lies near the starting structure, and from the starting structure too where the guess goes far. A few collinear magnetic orders are tried wherever a moment survives, and the relaxation keeps the starting symmetry unless such an order lowers it. All this is at 0 K, for perfectly ordered crystals, without zero-point energy, spin–orbit coupling, a Hubbard U or long-range dispersion forces. VASP gives the energies, forces and stresses, and our own optimiser moves the atoms and the cell, with the stress corrected for the finite cutoff.", "caveats": ["Spin–orbit coupling, which is left out, may narrow this gap. In our tests on 207 iodides, pooled over methods from PBE and r²SCAN to hybrids and G₀W₀, it took 0.2 eV off the gap in the median, and up to 0.5."]}, "structure": {"cell": {"a": 4.269, "c": 7.183}, "sites": [["Ge", "1a", 0, 0, 0], ["I", "2d", "1/3", "2/3", 0.2424]], "relaxed_in": "r²SCAN", "starting_structure": "a calculated one from the Materials Cloud three-dimensional crystals database, as copied in the data set Massive Atomic Diversity", "before_relaxation": {"space_group": "P-3m1", "cell": {"a": 4.191, "c": 6.873}, "sites": [["Ge", "1a", 0, 0, 0], ["I", "2d", "1/3", "2/3", 0.252]]}}, "values": {"volume_Å3_per_atom": 37.78, "density_g_per_cm3": 4.78, "formation_energy_eV_per_atom": -0.309, "cohesive_energy_eV_per_atom": 2.43, "band_gap_eV": 2.25, "least_direct_gap_eV": 2.39, "magnetic_order": "none"}, "notes_on_the_results": {"notes": ["Relaxed GeI₂: space group P-3m1, 3 atoms in the primitive cell, 37.78 Å³ per atom, 4.78 g/cm³", "Neighbours: Ge has 6 I at 3.02 Å [GeI₆ octahedron]. I has 3 Ge at 3.02 Å.", "The strongest bonds, judged by their lengths, form layers, and the shortest contact between those is I–I at 4.45 Å.", "Formation energy: −0.309 eV per atom, from Ge (space group Fd-3m) and solid I₂ (space group Cmce).", "Magnetism: no moments survive from a start with parallel spins.", "Band gap (r²SCAN): 2.25 eV, indirect, from a point near k = (0.1, 0.05, 0.43) to A. At their nearest, the two edges' k-points lie 0.23 Å⁻¹ apart. The least direct gap is 2.39 eV, at A. Spin–orbit coupling, which is left out, may narrow this gap. In our tests on 207 iodides, pooled over methods from PBE and r²SCAN to hybrids and G₀W₀, it took 0.2 eV off the gap in the median, and up to 0.5. Here k is in the reciprocal axes of the conventional cell."]}, "run_times": {"this_calculation": ["VASP, r²SCAN single point (3 atoms, 75 k-points, spin-polarised, light settings): 21 s on 4 vCPUs (Intel Xeon).", "The learned potential PET-OMat, finite-difference Hessian to precondition DFT's relaxation, 2 runs (3 atoms): 9 to 10 s each on 4 vCPUs (AMD EPYC).", "VASP, r²SCAN relaxation, 2 runs (3 atoms, 3 steps): 47 s (75 k-points) and 91 s (240 k-points) on 4 vCPUs (Intel Xeon).", "VASP, r²SCAN single point with band energies (3 atoms, 108 k-points, bands at 90 k-points): 67 s on 4 vCPUs (Intel Xeon).", "Together these used 16 vCPU-minutes."]}}